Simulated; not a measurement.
{"formula": "Mg2ZrAg", "space_group": "P4/mmm", "property": "orbital make-up of the electronic states", "method": {"name": "r²SCAN, with Löwdin's projections of the states", "program": "our DFT code", "known_error": "In our tests on 61 crystals, our DFT code and VASP agreed within 0.05 eV on a centre and 1 point on a share nine times in ten, but another choice of orbitals often changes a share by 10 to 60% of itself, and typically moves a centre by 0.1 eV, or by 0.3 for an early metal's d and 0.7 for a metal's p."}, "notes": ["Our DFT code projects the states on free atoms' orbitals, made orthogonal by Löwdin's method, and our own script averages over energy, so counts and shares are approximate.", "A shell's centre is the mean energy of the middle 80% of its filled states, over all its element's atoms, and its marks are the means around their 10% and 90% points. Its count includes its share of the bonds, so a formally empty shell has one too.", "Energies are from the Fermi level, and states are counted down to −12 eV, or −17 for Zr 4d. A shell may have gaps between its marks, so its centre is a mean and needn't be a level. Weight in a distant band can pull a mark far out, and the centre too.", "Densities of states are of both spins, and are converged to about 5%, except beside narrow peaks and in dips. Those at the Fermi level are averaged over about 0.1 eV, so beside a steep edge they take in its tail.", "The rest of the states lies in shells that aren't named, such as most elements' outer s, or in no orbital, as between the atoms. Most metals' empty p shells aren't projected on, so their neighbours' counts and shares take in part of that weight.", "The remaining notes are on the crystal's structure and ground state.", "r²SCAN can give a metal moments that are too large, or that the real one lacks, and can choose the wrong order."], "caution": "The crystal's structure or ground state is in some doubt; see the notes after the results.", "structure": {"cell": {"a": 3.103, "c": 8.431}, "sites": [["Mg", "2g", 0, 0, 0.2792], ["Zr", "1c", 0.5, 0.5, 0], ["Ag", "1d", 0.5, 0.5, 0.5]], "relaxed_in": "r²SCAN", "starting_structure": "a calculated one from the Alexandria database"}, "values": {"filled_shells": {"Zr 4d": {"electrons_per_atom": 3.5, "centre_eV": -1.21, "lower_mark_eV": -2.6, "upper_mark_eV": -0.3}, "Ag 4d": {"electrons_per_atom": 9.9, "centre_eV": -5.29, "lower_mark_eV": -5.9, "upper_mark_eV": -4.5}}, "states_at_the_fermi_level_per_eV_per_atom": 0.48, "mean_states_per_eV_per_atom_in_ranges_from_the_fermi_level": {"−1.5 to 0 eV": 0.65, "−0.3 to 0 eV": 0.56, "0 to 0.3 eV": 0.55, "0 to 1.5 eV": 0.47}, "shares_at_the_fermi_level_percent": {"Zr 4d": 59, "Ag 4d": 1, "the rest": 39}, "states_at_the_fermi_level_per_eV_per_atom_of_its_element": {"Zr 4d": 1.14, "Ag 4d": 0.027}}, "ground_state": {"method": "r²SCAN", "program": "our DFT code", "energy_above_hull_meV_per_atom": 51, "magnetic_order": "antiferromagnetic", "kind_of_order_is_decided_in_this_method": false}, "notes_on_the_results": {"notes": ["Within 1.5 eV of the Fermi level the density of states, per eV and atom and averaged over about 0.1 eV, is highest (0.78) at −0.60 eV. It stays above half of that from −1.93 to +0.78 eV, which reaches beyond those 1.5 eV. Within 1.5 eV of the Fermi level it is lowest (0.38) at +0.85 eV.", "The remaining notes are on the crystal's structure and ground state.", "The magnetic order is undecided, since the lowest states are too close to rank with confidence.", "In its magnetic order, a distortion shifts atoms by up to 0.03 Å, which is averaged out in the structure that is given."]}, "run_times": {"this_property": ["Our DFT code, r²SCAN single point with density of states (16 atoms, 160 k-points, 960-point k-mesh for the density of states, spin-polarised): 95 s on 16 vCPUs (Intel Xeon)."]}}